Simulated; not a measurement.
{"formula": "Cs2Ac2ZrSe6", "space_group": "C2/m", "property": "point defect", "of": {"defect": "Ac on Zr's site"}, "method": {"name": "HSE06 supercell at one k-point, with the atoms held where r²SCAN+rVV10 left them after a search in PBEsol, and corrected for its size", "program": "VASP 6.6.1, with our DFT code for the band gap and the permittivities, and pydefect 0.10.1 for the correction", "known_error": "This sort of defect wasn't checked systematically, but donors' levels deeper than 0.1 eV were 0.3 eV from measured ones on average, and anion vacancies' 0.5 eV."}, "notes": ["Charges from +1 to −1 were calculated, in a supercell of 55 atoms whose images lie 12.9 Å apart. There, at one mean-value k-point, away from Γ, VASP relaxed nine defect structures with PBEsol, and then, with r²SCAN+rVV10, the best at each charge that the defect held. A relaxation stops, often at its first step in the second functional, once it is predicted to gain under 4 meV more in the first or 8 meV in the second, and that gain is counted. One that runs out of steps may have up to 50 meV left. The size correction (after Kumagai and Oba) uses a static permittivity of 6.8 to 16.9 by axis.", "This Ac has no valence electron left to give once the defect's charge is −1, so at +1 the further holes are on the host's atoms. Only the nearest neighbours are listed, so longer bonds may be left out.", "The remaining notes are on the crystal's structure and ground state.", "The gap in r²SCAN+rVV10 is typically 20 to 30% too narrow, by our tests.", "With spin–orbit coupling a gap in r²SCAN+rVV10 is usually too narrow, so it needn't be nearer the real one than the gap without."], "caution": "Some of these results are doubtful; see the notes after them.", "values": {"host_band_gap_eV": 2.68, "stable_charges": [1, -1], "further_charges_may_be_stable": true, "transition_levels": [{"charges": "+1/-1", "above_valence_band_eV": 0.1, "below_conduction_band_eV": 2.59}]}, "structure": {"cell": {"a": 7.598, "b": 12.943, "c": 8.81, "beta": 107.26}, "sites": [["Cs", "4g", 0, 0.174, 0], ["Ac", "4h", 0, 0.334, 0.5], ["Zr", "2c", 0, 0, 0.5], ["Se", "4i", 0.2288, 0, 0.3124], ["Se", "8j", 0.2149, 0.149, 0.6884]], "relaxed_in": "r²SCAN+rVV10", "starting_structure": "a calculated one from the Alexandria database"}, "ground_state": {"method": "r²SCAN+rVV10", "program": "our DFT code", "energy_above_hull_meV_per_atom": 68, "magnetic_order": "none"}, "notes_on_the_results": {"notes": ["VASP then ran HSE06 on three of the defect's structures and on the perfect cell, with the atoms held. Those are the states that were stable in r²SCAN or might become so, and the hybrid hasn't tested any other charge. The valence-band top is the perfect cell's highest level, moved by r²SCAN's step from its k-point to the true top, and the gap of 2.7 eV is HSE06's by our DFT code. These values leave out spin–orbit coupling, which narrows the ground state's gap by 0.14 eV.", "As the Fermi level rises through the gap, the defect's charge goes from +1 to −1. (+1/−1) lies 0.10 eV above the valence-band top and 2.59 eV below the conduction-band bottom. It takes more than one electron at once, but there the charge 0 lies 0.00 eV higher, so near that a negative U isn't shown.", "Counting from the valence-band top, the study from r²SCAN+rVV10's energies, in the same gap, has (0/−1) not settled.", "At a charge of −1, it has 6 Se at 3.08 Å, where Zr had 6 Se at 2.74 Å. At a charge of +1, it has 6 Se at 2.93 to 3.08 Å, where Zr had 6 Se at 2.74 Å, and lies 0.5 Å off the site, and 2 Se atoms have moved 0.8 Å off their sites, and two Se have formed a bond of 2.46 Å.", "The level (+1/−1) lies so near the valence-band top that the charge +1 may not be stable. HSE06 often makes so wide a gap too narrow, by a few tenths of an eV or, in the widest, by over 2 eV, so levels may lie further from one edge or both than is given, and one just inside the true gap may be missed."]}, "run_times": {"this_property": ["Our DFT code, r²SCAN single point, 2 runs (11 atoms): 26 s (3×3×3 k-mesh) and 26 s (100 k-points) on 4 vCPUs.", "Our DFT code, r²SCAN single point with band energies (11 atoms, 3×3×3 k-mesh, bands at 77 k-points): 9 s on 16 vCPUs (AMD EPYC).", "Our DFT code, r²SCAN single point with band energies, 2 runs (11 atoms): 16 s (3×3×3 k-mesh, bands at 10 k-points) and 47 s (48 k-points, bands at 4 k-points) on 4 vCPUs.", "Our DFT code, HSE06 single point with band energies (11 atoms, 3×3×3 k-mesh, bands at 3 k-points): 99 s on 32 vCPUs (AMD EPYC).", "Our DFT code, r²SCAN DFPT Γ-point phonons, permittivity and Born charges with their ground state (11 atoms, 45 k-points, 144-point k-mesh for the field's response in a reduced basis): 19 min on 16 vCPUs (Intel Xeon).", "pydefect, finite-size charge corrections, 16 runs: 2 to 3 s each on 4 vCPUs, summing to 36 s.", "Its runs, timed or not, include those on the perfect crystal, and the semilocal search for the defect's structures."]}}